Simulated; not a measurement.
{"formula": "NaI3O8", "space_group": "P-4", "property": "point defect", "of": {"defect": "interstitial H"}, "method": {"name": "r²SCAN supercell at one k-point, searched from several starting structures in PBEsol, corrected for its size, and set against HSE06's band edges", "program": "VASP 6.6.1, with our DFT code for the band edges and the permittivity, and pydefect 0.10.1 for the correction"}, "notes": ["Charges from +1 to −3 were calculated, in a supercell of 48 atoms whose images lie 10.0 Å apart. There, at one mean-value k-point, away from Γ, VASP relaxed 14 defect structures with PBEsol, and then, with r²SCAN, the best at each charge that the defect held. A relaxation stops, often at its first step in the second functional, once it is predicted to gain under 4 meV more in the first or 8 meV in the second, and that gain is counted. One that runs out of steps may have up to 50 meV left. The size correction (after Kumagai and Oba) uses a static permittivity of 7.1 to 17.6 by axis.", "The band edges are HSE06's, by our DFT code, 4.6 eV apart. Aligned by the mean electrostatic potential, HSE06's valence-band top lies 0.65 eV below r²SCAN's, and its conduction-band bottom 0.29 eV above r²SCAN's, whose gap is 3.72 eV with the supercell's settings. These values leave out spin–orbit coupling, which narrows the ground state's gap by 0.09 eV. Unless it is said below, a deep level stays put while those edges move, so its depth changes by that edge's shift.", "Only its likeliest places were calculated, so a lower one may have been missed. Only the nearest neighbours are listed, so longer bonds may be left out.", "The remaining notes are on the crystal's structure and ground state.", "The gap in r²SCAN is typically 20 to 30% too narrow, by our tests."], "caution": "Some of these results are doubtful; see the notes after them.", "values": {"stable_charges": null, "transition_levels": null, "formation_energy_with_fermi_level_at_valence_band_top_eV": null, "formation_energy_with_fermi_level_in_mid_gap_eV": null}, "structure": {"cell": {"a": 8.15, "c": 5.766}, "sites": [["Na", "1a", 0, 0, 0], ["Na", "1c", 0.5, 0.5, 0], ["I", "2g", 0, 0.5, 0.1059], ["I", "4h", 0.23, 0.2482, 0.613], ["O", "4h", 0.0133, 0.2257, 0.6583], ["O", "4h", 0.0891, 0.7343, 0.1412], ["O", "4h", 0.1675, 0.4472, 0.3017], ["O", "4h", 0.2682, 0.4272, 0.7873]], "relaxed_in": "r²SCAN", "starting_structure": "a calculated one from the Materials Project"}, "ground_state": {"method": "r²SCAN", "program": "our DFT code", "energy_above_hull_meV_per_atom": 0, "magnetic_order": "none"}, "notes_on_the_results": {"notes": ["The defect's levels aren't settled, since at a charge of −1 and −3 the whole cell rearranged. Started from the same rearrangement, the perfect supercell gains nothing that matters in PBEsol, so the rearrangement is the defect's own, and reaches too far for this cell.", "The study goes on without counting those runs of the defect, so none of the numbers below is settled. That leaves no calculated state at a charge of −3, though one there may be stable. It may lie far lower, so any formation energy below may be far too high, and any charge beyond those that were calculated is a guess. As the Fermi level rises through the gap, the defect's charge goes from +1 to 0, then −2. (+1/0) lies 3.19 eV above the valence-band top and 1.46 eV below the conduction-band bottom. (0/−2) lies 3.41 eV above the valence-band top and 1.24 eV below the conduction-band bottom. It takes more than one electron at once (negative U), and there the charge −1 lies 0.57 eV higher. A missing state could only deepen the donor level.", "At a charge of +1, it has 1 O at 0.97 Å. At a charge of 0, with one unpaired electron and 50% of the atoms' spin on one I, it has 1 O at 0.97 Å, and one O atom has moved 0.8 Å towards it. At a charge of −2, with one unpaired electron and 53% of the atoms' spin on one I, it has 1 O at 0.99 Å, and one O atom has moved 1.1 Å off its site.", "Formation energy, not settled: 1.02 eV with the Fermi level in mid-gap (−1.31 eV at the valence-band top and −0.60 eV at the conduction-band bottom), with a chemical potential, counted from the element at 0 K, of −1.57 eV for H, in equilibrium with solid NaIO₃ from the Materials Project and solid H₂O from the Materials Project. By these energies the crystal can't form from I₂ and O₂ at 1000 K and 1 bar (−1.06 eV for I and −1.10 eV for O), so the growth that needs the least of those gases is taken, whether or not it is the best. Steam and other gaseous compounds are counted only as solids at 0 K, so in a crystal that hydrogen reduces easily the true energy is higher. Where the energy is below zero, the defect would form until it had moved the Fermi level. From H₂ gas at 1000 K and 1 bar, whatever else that would form, H⁺ costs −2.16 eV with the Fermi level at the valence-band top.", "At a charge of 0 the defect can capture a hole from the valence-band top, which frees 3.19 eV. Its luminescence isn't settled, since its levels aren't, so these numbers are only for information. The atoms then rearrange, by 10.1 amu^½ Å in mass-weighted distance, and give 2.09 eV to phonons, so the emission peaks at 1.09 eV. Of that relaxation, 0.26 eV is the correction for the cell's size, mostly for the ions' polarisation beyond it. The motion and its forces are only those within the cell. An atom moves by 1.5 Å or more, so that distance is too long if a like site lies nearer. By the forces that set off that motion, the phonons' mean energy is 46 meV, and so the Huang–Rhys factor is 45. That makes the band 0.73 eV wide at half its height in the cold, and 0.87 eV at 300 K. The two states' parabolas cross 0.14 eV up, which is the classical barrier to capture without light. Any error in HSE06's gap passes into these energies.", "At a charge of −1 and −3 at least one starting structure didn't settle, or rearranged the whole cell, and is left out.", "These further numbers aren't settled. States at a charge of −1 and −3 aren't counted, since the whole cell rearranged. If they are counted, then by r²SCAN's own states, at +1, 0, −1, −2 and −3, (+1/−1) lies 1.79 eV below the conduction-band bottom, and (−1/−3) lies 1.54 eV below the conduction-band bottom."], "on_the_method": {"known_error": "This sort of defect wasn't checked systematically, but donors' levels deeper than 0.1 eV were 0.4 eV from measured ones on average, and anion vacancies' 0.6 eV; formation energies were 0.5 eV off for Schottky and Frenkel pairs, nearly all in halides, and a like calculation of neutral oxygen vacancies was 0.8 eV off."}}, "run_times": {"this_property": ["Our DFT code, r²SCAN single point (24 atoms, 24 k-points): 20 s on 4 vCPUs (Intel Xeon).", "Our DFT code, HSE06 single point with band energies (24 atoms, 16 k-points, bands at 2 k-points): 1.9 min on 16 vCPUs (AMD EPYC).", "Our DFT code, r²SCAN single point with band energies (24 atoms, 54 k-points, bands at 4 k-points): 25 s on 4 vCPUs (AMD EPYC).", "Our DFT code, r²SCAN DFPT Γ-point phonons, permittivity and Born charges with their ground state (24 atoms, 24 k-points, 96-point k-mesh for the field's response in a reduced basis): 22 min on 16 vCPUs (Intel Xeon).", "pydefect, finite-size charge corrections, 20 runs: 1 to 3 s each on 4 vCPUs, summing to 38 s.", "Its runs, timed or not, include those on the perfect crystal, and any on an element, but not those behind its hull of competing phases."]}}